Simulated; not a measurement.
{"formula": "Ta2TeO8", "space_group": "C2/m", "property": "large polarons", "method": {"name": "r²SCAN, by Fröhlich's model and Feynman's solution of it, from the band masses, the Born charges and the vibrations at Γ", "program": "dft", "known_error": "In our tests on six simple semiconductors and halides, the electrons' coupling lay within 20% of the value that follows from measurements in five (listed by Devreese, arXiv:cond-mat/0004497) and was half of it in CuCl (whose measured phonon we took from memory), and holes, edges of d or f bands and compounds of Pb, Bi or Po weren't tested."}, "notes": ["Spin–orbit coupling is left out. Where an edge is made of the levels of Ta or Te, other than s levels, it can change that carrier's mass severalfold, and the other values change with the mass.", "Masses are in electron masses, at the polar phonons' energy from each band edge, and α is the Fröhlich coupling. The model leaves out short-range forces, which can trap a carrier whatever its α.", "Here k is in the reciprocal vectors of the cell that is given.", "The remaining notes are on the crystal's structure and ground state.", "In a wide-gap oxide of Ti, V, Nb, Ta, Mo or W, the gap in r²SCAN is typically 0 to 15% below the measured edge of absorption, by our tests."], "caution": "Some of these results are doubtful; see the notes after them.", "values": {"electron_frohlich_coupling": null, "electron_polaron_binding_meV": null, "electron_polaron_mass_m_e": null, "hole_frohlich_coupling": null, "hole_polaron_binding_meV": null, "hole_polaron_mass_m_e": null, "mean_longitudinal_polar_phonon_meV": null}, "structure": {"cell": {"a": 9.013, "b": 5.948, "c": 6.059, "beta": 98.52}, "sites": [["Ta", "4i", 0.3807, 0, 0.2969], ["Te", "2a", 0, 0, 0], ["O", "4i", 0.1634, 0, 0.2338], ["O", "4i", 0.3911, 0, 0.6044], ["O", "8j", 0.0985, 0.2249, 0.8501]], "relaxed_in": "r²SCAN", "starting_structure": "a calculated one from the Alexandria database"}, "ground_state": {"method": "r²SCAN", "program": "dft", "energy_above_hull_meV_per_atom": 89, "magnetic_order": "none"}, "notes_on_the_results": {"notes": ["A vibration at Γ is imaginary, at 39i cm⁻¹, so the crystal would distort. That vibration's kinetic energy is 76% O and 24% Ta.", "ε∞ is 3.67. What follows is for the undistorted crystal, and leaves out any vibration that stays imaginary with the long wave's own field. By the others, 1/ε∞ − 1/ε₀, as a mean over directions, is 0.177. The longitudinal polar modes that screen most lie between 40 and 119 meV. Of all this, only ε∞ counts as a value.", "Electrons, at the zone-boundary point k = (1, 0, 0): the conductivity mass is 0.83, and α uses ⟨√m⟩² = 0.91. Summed over the polar modes, α is 2.28, and with a mean phonon of 78 meV the length √(ħ/2mω) is 7.3 Å. The polaron is bound by 183 meV, and its mass is 1.4. With the band's anisotropy, the coupling is taken to add to the polaron's mass as α = 2.56 would in a round band. By direction and band, the masses run from about 0.51 to 2.0 or more, so one mass stands for them only roughly. None of these numbers for the electrons counts as a value, since the crystal would distort.", "Holes, at the zone-boundary point k = (0, 0, 0.5): the conductivity mass is 2.9, and α uses ⟨√m⟩² = 5.1. Summed over the polar modes, α is 5.40, and with a mean phonon of 78 meV the length √(ħ/2mω) is 3.1 Å. The polaron is bound by 457 meV, and its mass is 55. With the band's anisotropy, the coupling is taken to add to the polaron's mass as α = 7.32 would in a round band. By direction and band, the masses run from about 1.3 to 18 or more, so one mass stands for them only roughly. The polaron's mass is unsure, since at so strong a coupling it rises steeply with any error in α, and the carrier may trap itself. Another valley at a point near k = (0.62, 0, 0.1), 0.11 eV further from the gap, is left out. None of these numbers for the holes counts as a value, since the crystal would distort."]}, "run_times": {"this_property": ["r²SCAN DFPT Γ-point phonons, permittivity and Born charges with their ground state (11 atoms, 60 k-points, further k-points of its own for the field's response): 15 s on 16 vCPUs (Intel Xeon).", "r²SCAN single point with band energies, 5 runs (11 atoms, 60 k-points): from 7 s (bands at 10 k-points) to 17 s (bands at 105 k-points) on 4 vCPUs (Intel Xeon), summing to 64 s.", "Together these used 8.3 vCPU-minutes."]}}